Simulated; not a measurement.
{"property": "energy of a planar fault in a random alloy", "host": "Ag", "host_structure": "fcc", "alloy": "Ag(1−x)Cu(x) at x = 0.083", "fault": "intrinsic stacking fault on (1 1 1)", "series": ["The intrinsic stacking fault on (1 1 1) in fcc Ag(1−x)Cu(x)", "The intrinsic stacking fault on (1 1 1) in fcc Ag with a guest on a twelfth of the sites of Ag"], "definition": "The energy is the excess over the same cell before it slips, for each unit of area. It's the mean over six planes, each slipped in turn, with no atoms changing places, and so with no segregation. The alloy is taken as random, in the host's structure, and needn't be stable so.", "method": "r²SCAN, with plane waves and PAW, in a leaning periodic cell of 72 atoms with no vacuum, and one fault in its 14 Å. The cell is a special quasirandom one of our own making, with as many guests in each plane, annealed so that their pairs, and the changes in those on slipping, are near a random alloy's. Its volume and atoms were relaxed. After each slip the atoms and the cell's height relaxed again. The plane waves faded out smoothly about a cutoff of 450 eV, with Gaussian smearing of 0.2 eV, and energies are taken to zero width. It was relaxed on 3×3×2 k-points, and its energy is on 6×6×4. The DFT code's search for lower electronic states ran on each final structure, on the coarser mesh, and included magnetic ones. PBEsol and RPBE repeated every slip as single points on r²SCAN's structures, at 360 and 360 eV. The structures were scaled by 0.988 for PBEsol and 1.026 for RPBE, which brings the pure host to that functional's own volume. There is no spin–orbit coupling, and no vibration or temperature. r²SCAN took 3 such cells, from different seeds, and the energy is their mean. The other methods took the first alone, and add r²SCAN's change from that to the mean. The details below are the first's.", "known_errors": "The changes from the pure host missed their check against six measured alloys, of Cu, Ag, Ni and Ge. All fell, as measured, but five fell too far, and the median error was 91% (19 mJ/m²). In Cu that can take the energy below zero, where the measured ones stay positive. The one semiconductor was GeSi, whose measured change is within its own error. Real alloys needn't be random. Denser k-meshes moved three metallic alloys' energies by about 2 mJ/m² or less, which is up to a third of a small one. Six pure metals in this short cell were within 3 mJ/m² of their own records, which is 16% for Ag. Dilute cells from different seeds can be alike, and then understate the error. ", "fault_energy_mJ_per_m2": {"r2SCAN": 18.0, "PBEsol": 22.2, "RPBE": 12.3}, "by_cell_r2SCAN_mJ_per_m2": [18.2, 18.2, 17.6], "by_slip_mJ_per_m2": {"r2SCAN": [20.1, 21.5, 19.2, 16.5, 14.2, 17.8], "PBEsol": [24.4, 24.9, 23.4, 21.6, 18.6, 21.8], "RPBE": [14.0, 15.0, 13.2, 11.2, 9.5, 12.1]}, "standard_deviation_of_single_slips_r2SCAN_mJ_per_m2": 2.6, "at_the_fault_r2SCAN": {"on_the_coarser_mesh_mJ_per_m2": 65.6, "bonds_across_a_plane": {"Ag–Ag": {"count": 30.3, "mean_ang": 2.896}, "Ag–Cu": {"count": 5.3, "mean_ang": 2.849}, "Cu–Cu": {"count": 0.3, "mean_ang": 2.824}}}, "before_the_slip_r2SCAN": {"a_ang": 4.069, "a_over_the_host's": 0.9912, "bonds_in_the_cell": {"Ag–Ag": {"count": 362.0, "mean_ang": 2.886}, "Ag–Cu": {"count": 68.0, "mean_ang": 2.835}, "Cu–Cu": {"count": 2.0, "mean_ang": 2.826}}, "mean_bader_charges_e": {"Ag": -0.01, "Cu": 0.11}, "cell_ang": [[8.631, -4.983, 0.0], [0.0, 9.967, 0.0], [0.0, 0.0, 14.095]], "atoms_ang": ["Ag 1.440 0.789 1.149", "Ag 2.862 3.348 1.194", "Ag 4.293 0.830 1.142", "Ag 5.777 3.324 1.154", "Ag 7.233 0.893 1.218", "Cu -0.005 8.271 1.213", "Ag 1.392 5.890 1.218", "Ag 2.844 -1.629 1.123", "Ag 4.317 5.835 1.172", "Ag 5.779 -1.647 1.194", "Ag 7.224 -4.198 1.174", "Ag 0.009 3.336 1.175", "Ag 2.858 1.661 3.524", "Ag 4.314 4.156 3.532", "Ag 5.755 1.661 3.524", "Ag 7.239 4.077 3.479", "Cu -0.003 6.644 3.524", "Ag 1.395 -0.905 3.470", "Ag 2.864 6.644 3.524", "Ag 4.314 -0.834 3.515", "Ag 5.784 -3.322 3.524", "Ag 7.239 -0.755 3.569", "Ag 0.012 1.661 3.524", "Ag 1.395 4.227 3.578", "Ag 0.009 -0.014 5.873", "Ag 1.440 2.533 5.899", "Ag 2.862 -0.026 5.854", "Ag 4.293 2.493 5.905", "Ag 5.777 -0.002 5.894", "Ag 7.233 2.429 5.830", "Cu -0.005 5.018 5.835", "Ag 1.392 7.399 5.830", "Ag 2.844 4.951 5.924", "Ag 4.317 -2.512 5.875", "Ag 5.779 4.969 5.854", "Ag 7.224 -2.446 5.874", "Ag 1.459 0.869 8.226", "Cu 2.875 3.312 8.234", "Ag 4.302 0.864 8.235", "Ag 5.730 3.316 8.205", "Ag 7.236 0.831 8.211", "Ag 0.010 8.284 8.259", "Ag 1.419 5.785 8.214", "Ag 2.869 -1.664 8.214", "Ag 4.282 5.769 8.224", "Ag 5.746 -1.659 8.241", "Ag 7.191 -4.153 8.219", "Ag 0.038 3.346 8.181", "Ag 2.876 1.661 10.571", "Ag 4.291 4.126 10.534", "Ag 5.827 1.661 10.571", "Ag 7.218 4.119 10.578", "Cu 0.012 6.644 10.571", "Ag 1.439 -0.838 10.611", "Ag 2.811 6.644 10.571", "Ag 4.291 -0.804 10.608", "Ag 5.727 -3.322 10.571", "Ag 7.218 -0.796 10.564", "Ag -0.017 1.661 10.571", "Ag 1.439 4.161 10.531", "Ag 0.038 -0.024 12.961", "Ag 1.459 2.453 12.916", "Cu 2.875 0.010 12.908", "Ag 4.302 2.459 12.908", "Ag 5.730 0.007 12.938", "Ag 7.236 2.491 12.932", "Ag 0.010 5.005 12.883", "Ag 1.419 7.504 12.929", "Ag 2.869 4.986 12.928", "Ag 4.282 -2.446 12.919", "Ag 5.746 4.981 12.901", "Ag 7.191 -2.492 12.924"]}, "run_times": ["r²SCAN relaxation of the perfect crystal, in the DFT code (1 atoms): 11 s on 8 vCPUs (AMD EPYC).", "r²SCAN relaxation and single point of the perfect alloy, in the DFT code, 3 runs (72 atoms): 672 to 1,804 s each on 16 vCPUs (AMD EPYC, AMD EPYC 9755).", "r²SCAN relaxation and single point of the alloy, slipped on one plane, in the DFT code, 18 runs (72 atoms): 661 to 2,297 s each on 16 vCPUs (AMD EPYC, AMD EPYC 9755, Intel Xeon).", "PBEsol search for the perfect crystal's volume, in the DFT code (1 atoms): 5 s on 8 vCPUs (AMD EPYC).", "PBEsol single points on r²SCAN's structures, in the DFT code, 7 runs (72 atoms): 273 to 2,124 s each on 16 vCPUs (AMD EPYC, Intel Xeon).", "RPBE search for the perfect crystal's volume, in the DFT code (1 atoms): 6 s on 8 vCPUs (AMD EPYC).", "RPBE single points on r²SCAN's structures, in the DFT code, 7 runs (72 atoms): 266 to 736 s each on 16 vCPUs (AMD EPYC, AMD EPYC 9755, Intel Xeon)."]}